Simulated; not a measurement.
{"material": "amorphous Si₀.₉Pr₀.₁O₁.₉₅ on GaN", "family": "amorphous insulators on GaN and silicon carbide", "design": {"channel": "GaN", "host": "Si", "guest": "Pr", "share": 0.1, "nitrogen": 0}, "what": "one cell of amorphous Si₀.₉Pr₀.₁O₁.₉₅", "formula": "Pr4O76Si35", "method": "Quenched from the melt with the learned potential PET-MAD, which also gave the vibrations, and relaxed with its cell in r²SCAN (our DFT code). The gap with vibrations is from one snapshot, so its difference from the gap at rest is noisy. A gap is at Γ. It passes over one filled level for every 20 anions, and up to as many empty ones that are spread over fewer than ten atoms. The optical permittivity is from r²SCAN in VASP.", "check_against_measurements": {"summary": "Barriers for holes were compared with 18 photoemission values from three groups, mostly of simple oxides on GaN. A change of insulator within one group's values was 0.63 eV off, against 1.03 eV for predicting no change, but among the metal oxides alone it was hardly better than predicting no change. Barriers for electrons failed the same check (1.6 eV off, no better than no change), and oxynitrides, the interface's own dipole and the other properties are unchecked.", "properties": {"barrier for holes": {"bar": "missed, with an error in a change of 0.63 eV, where 0.5 was allowed and predicting no change gives 1.03", "least_change_taken_as_resolved": "0.65 eV"}}, "failed": {"barrier for electrons": "an error in a change of 1.63 eV, against a bar of 0.50 and 1.60 for predicting no change"}}, "known_limit": "Against 12 measured cases on GaN and SiC, ten of this method's conduction edges were within about 0.8 eV, as often high as low. MgO's was about 3 eV too low, and that of an oxide of Al and Ti 1.5 eV too high. So a change in the barrier for electrons between insulators was no better than predicting none. Where our DFT code holds a lanthanide's 4f shell in the core, it uses pslibrary's PAW files with an added f projector. That projector was set by agreement with VASP, so a repeat in VASP isn't wholly independent.", "caveats": ["The learned potential treated Pr as La. DFT has Pr with its 4f shell in the core, so the edges leave out any 4f levels.", "By our own rule, a cell is partly crystallised if its cations' strongest Bragg peak is over half a perfect crystal's. Glassy ones have 0.15 to 0.4 of it, and some lie between.", "The hybrid's gaps of these glasses can miss those of real films by about 2 eV either way. Silica's is 9.9 eV against a measured 8.9 (Afanas'ev and Stesmans, 2000), and MgO's barriers on GaN are 2.3 eV for holes and 0.1 for electrons, against a measured 1.2 and 2.8 (Supardan and colleagues, 2019)."], "quench_ps": 13.8, "partly_crystallised": false, "density_g_cm3": 2.628, "optical_permittivity_zz": 2.262, "gap_ev": {"r2scan": 5.353, "hse06": 6.419, "dielectric_dependent_pbe0": 9.074, "dielectric_dependent_pbe0_with_vibrations": 8.845}, "cations": {"Pr": {"anions_around": 6.25, "median_bond_angstrom": 2.474}, "Si": {"anions_around": 4.0, "median_bond_angstrom": 1.622}}, "largest_force_left_ev_angstrom": 0.054, "structure_from_learned_potential": {"lattice_angstrom": [[11.931, 0.0, 0.0], [0.0, 11.931, 0.0], [0.0, 0.0, 11.931]], "sites_fractional": [["Si", 0.6115, 0.499, 0.9471], ["Si", 0.9878, 0.8555, 0.3235], ["Si", 0.6617, 0.4485, 0.6939], ["Pr", 0.2827, 0.8666, 0.3095], ["Si", 0.7122, 0.0276, 0.8454], ["O", 0.0622, 0.0479, 0.0683], ["O", 0.8367, 0.0275, 0.5216], ["O", 0.2271, 0.1348, 0.7185], ["Si", 0.0029, 0.74, 0.9181], ["O", 0.071, 0.8865, 0.2183], ["O", 0.7827, 0.6675, 0.4527], ["O", 0.9727, 0.1884, 0.4798], ["Si", 0.7305, 0.3421, 0.0961], ["O", 0.0361, 0.0344, 0.6336], ["O", 0.447, 0.164, 0.0883], ["O", 0.2458, 0.1287, 0.9871], ["O", 0.3045, 0.8075, 0.5814], ["O", 0.3433, 0.6901, 0.3772], ["O", 0.2071, 0.362, 0.171], ["Pr", 0.3591, 0.7819, 0.9893], ["O", 0.2395, 0.9087, 0.0888], ["Si", 0.817, 0.8091, 0.7664], ["Pr", 0.1008, 0.7548, 0.6004], ["Si", 0.7941, 0.0188, 0.392], ["O", 0.7879, 0.14, 0.3299], ["O", 0.174, 0.2376, 0.5424], ["Si", 0.0728, 0.2766, 0.4622], ["O", 0.0458, 0.8386, 0.9992], ["O", 0.9031, 0.3267, 0.8324], ["Si", 0.8882, 0.6349, 0.3755], ["O", 0.5858, 0.6904, 0.5694], ["Si", 0.0698, 0.5301, 0.5386], ["Si", 0.8138, 0.2482, 0.7679], ["O", 0.9519, 0.7884, 0.7989], ["O", 0.5268, 0.8474, 0.0155], ["O", 0.4779, 0.3217, 0.248], ["O", 0.5299, 0.1148, 0.2881], ["Si", 0.7162, 0.6648, 0.5718], ["O", 0.0236, 0.5831, 0.6535], ["Si", 0.1563, 0.4879, 0.1656], ["O", 0.6834, 0.5955, 0.008], ["Si", 0.1627, 0.5432, 0.9196], ["O", 0.6956, 0.9872, 0.972], ["Si", 0.3858, 0.4297, 0.9115], ["Si", 0.2107, 0.2603, 0.6683], ["O", 0.4268, 0.1315, 0.8741], ["O", 0.0015, 0.6087, 0.4454], ["O", 0.6678, 0.9708, 0.3909], ["O", 0.3407, 0.3233, 0.9821], ["Si", 0.9032, 0.4434, 0.2096], ["Si", 0.3247, 0.6237, 0.2608], ["O", 0.7394, 0.797, 0.0716], ["O", 0.5962, 0.0274, 0.7762], ["O", 0.6414, 0.3761, 0.0014], ["O", 0.3114, 0.1789, 0.2571], ["O", 0.0424, 0.4026, 0.4984], ["Si", 0.9318, 0.1049, 0.5776], ["O", 0.7328, 0.5356, 0.6211], ["O", 0.0646, 0.2477, 0.9559], ["O", 0.9074, 0.319, 0.2684], ["O", 0.7968, 0.9433, 0.7777], ["O", 0.1924, 0.9161, 0.7259], ["O", 0.7931, 0.2173, 0.1041], ["O", 0.118, 0.257, 0.3372], ["O", 0.8897, 0.9488, 0.328], ["O", 0.852, 0.5316, 0.297], ["O", 0.3232, 0.3361, 0.6606], ["O", 0.4006, 0.987, 0.6973], ["Si", 0.4552, 0.3229, 0.6927], ["Si", 0.3668, 0.1878, 0.9818], ["Si", 0.1321, 0.0373, 0.7314], ["O", 0.6405, 0.5043, 0.816], ["O", 0.7589, 0.1554, 0.8492], ["O", 0.6326, 0.9541, 0.1798], ["O", 0.2823, 0.5066, 0.8619], ["O", 0.7225, 0.3288, 0.7108], ["O", 0.0622, 0.4582, 0.8998], ["Si", 0.6438, 0.8958, 0.0592], ["Si", 0.3259, 0.8722, 0.6984], ["Si", 0.4754, 0.0828, 0.7568], ["Si", 0.2362, 0.2904, 0.2832], ["O", 0.4583, 0.9132, 0.3205], ["O", 0.3066, 0.3716, 0.3657], ["O", 0.1979, 0.5778, 0.5374], ["O", 0.408, 0.5224, 0.2291], ["O", 0.6942, 0.3313, 0.2302], ["O", 0.7925, 0.7563, 0.6456], ["O", 0.829, 0.4366, 0.0951], ["O", 0.4605, 0.3641, 0.8208], ["O", 0.0236, 0.4839, 0.1691], ["O", 0.1129, 0.3159, 0.7446], ["O", 0.4757, 0.5175, 0.9675], ["Si", 0.7669, 0.6994, 0.9831], ["Si", 0.1126, 0.1224, 0.9675], ["Pr", 0.4088, 0.6152, 0.5439], ["Si", 0.1058, 0.92, 0.0908], ["O", 0.4898, 0.1933, 0.6763], ["O", 0.9236, 0.7395, 0.2964], ["O", 0.3269, 0.7249, 0.1723], ["O", 0.3588, 0.7887, 0.7969], ["O", 0.0756, 0.849, 0.4266], ["O", 0.1985, 0.569, 0.2644], ["O", 0.9022, 0.6718, 0.9808], ["Si", 0.445, 0.1939, 0.2213], ["Si", 0.0353, 0.3345, 0.8558], ["O", 0.8809, 0.1803, 0.6745], ["O", 0.74, 0.7449, 0.8575], ["Si", 0.7984, 0.2392, 0.2434], ["O", 0.1166, 0.6677, 0.8863], ["Si", 0.5691, 0.9835, 0.2959], ["Si", 0.4287, 0.4241, 0.3237], ["O", 0.0772, 0.0562, 0.853], ["O", 0.1969, 0.5484, 0.0504], ["O", 0.5395, 0.4145, 0.636], ["O", 0.4838, 0.4814, 0.4288]]}, "structure_after_r2scan": {"lattice_angstrom": [[11.786, 0.094, 0.025], [0.094, 11.698, -0.147], [0.025, -0.147, 12.664]], "sites_fractional": [["Si", 0.6041, 0.4953, 0.9541], ["Si", 0.9996, 0.891, 0.3213], ["Si", 0.6556, 0.4468, 0.7115], ["Pr", 0.284, 0.8977, 0.2686], ["Si", 0.7136, 0.0276, 0.8513], ["O", 0.0549, 0.031, 0.0436], ["O", 0.8364, 0.0341, 0.5104], ["O", 0.2213, 0.1293, 0.7152], ["Si", 0.9889, 0.7197, 0.9197], ["O", 0.0534, 0.8823, 0.2017], ["O", 0.8226, 0.6397, 0.4846], ["O", 0.9721, 0.1999, 0.5004], ["Si", 0.7233, 0.3587, 0.1125], ["O", 0.0317, 0.0317, 0.6324], ["O", 0.4355, 0.1574, 0.0831], ["O", 0.2413, 0.1143, 0.9779], ["O", 0.3529, 0.7637, 0.6174], ["O", 0.3015, 0.7319, 0.3793], ["O", 0.1872, 0.352, 0.1804], ["Pr", 0.3641, 0.7553, 0.9979], ["O", 0.2272, 0.8846, 0.0806], ["Si", 0.812, 0.8, 0.7758], ["Pr", 0.1709, 0.7649, 0.5308], ["Si", 0.8006, 0.0472, 0.3864], ["O", 0.786, 0.1792, 0.349], ["O", 0.1823, 0.234, 0.5443], ["Si", 0.0789, 0.276, 0.4709], ["O", 0.0259, 0.8172, 0.0025], ["O", 0.8969, 0.3316, 0.8187], ["Si", 0.9076, 0.6511, 0.3866], ["O", 0.6062, 0.6723, 0.5466], ["Si", 0.0965, 0.5391, 0.5123], ["Si", 0.8063, 0.2429, 0.7695], ["O", 0.9423, 0.7683, 0.8097], ["O", 0.5189, 0.8512, 0.0243], ["O", 0.452, 0.3356, 0.2274], ["O", 0.5347, 0.1349, 0.2694], ["Si", 0.7334, 0.6519, 0.5822], ["O", 0.0597, 0.627, 0.6059], ["Si", 0.1537, 0.4857, 0.1651], ["O", 0.6618, 0.6038, 0.0095], ["Si", 0.1576, 0.5243, 0.9307], ["O", 0.6827, 0.9936, 0.9691], ["Si", 0.3795, 0.4199, 0.9132], ["Si", 0.2069, 0.2561, 0.667], ["O", 0.4283, 0.1258, 0.875], ["O", 0.0344, 0.601, 0.4085], ["O", 0.6782, 0.9909, 0.3675], ["O", 0.3327, 0.3149, 0.9796], ["Si", 0.8966, 0.4779, 0.2123], ["Si", 0.3178, 0.6407, 0.2806], ["O", 0.7384, 0.8035, 0.0607], ["O", 0.6036, 0.0306, 0.7768], ["O", 0.6388, 0.3775, 0.0142], ["O", 0.305, 0.1705, 0.2496], ["O", 0.0538, 0.4078, 0.5015], ["Si", 0.927, 0.1056, 0.5801], ["O", 0.7347, 0.5304, 0.6476], ["O", 0.0497, 0.2103, 0.916], ["O", 0.896, 0.3605, 0.2813], ["O", 0.8005, 0.9378, 0.7918], ["O", 0.204, 0.9047, 0.6801], ["O", 0.7935, 0.2367, 0.1311], ["O", 0.1133, 0.2438, 0.3494], ["O", 0.909, 0.9966, 0.3201], ["O", 0.8548, 0.585, 0.2848], ["O", 0.3174, 0.3365, 0.6716], ["O", 0.4086, 0.9744, 0.7076], ["Si", 0.4497, 0.3224, 0.7019], ["Si", 0.3614, 0.1767, 0.9771], ["Si", 0.1356, 0.0206, 0.7166], ["O", 0.6373, 0.4968, 0.8312], ["O", 0.7649, 0.1557, 0.8575], ["O", 0.6377, 0.9669, 0.1691], ["O", 0.276, 0.4974, 0.8672], ["O", 0.7052, 0.3184, 0.7207], ["O", 0.065, 0.4286, 0.9147], ["Si", 0.6392, 0.9034, 0.0555], ["Si", 0.3368, 0.8558, 0.7136], ["Si", 0.4773, 0.0782, 0.7614], ["Si", 0.2238, 0.2819, 0.2846], ["O", 0.4644, 0.9318, 0.305], ["O", 0.2952, 0.3643, 0.3619], ["O", 0.2321, 0.5596, 0.5024], ["O", 0.4169, 0.5487, 0.3109], ["O", 0.6791, 0.3583, 0.2378], ["O", 0.7831, 0.7539, 0.6593], ["O", 0.8149, 0.4612, 0.11], ["O", 0.4573, 0.3557, 0.8261], ["O", 0.0196, 0.5016, 0.1643], ["O", 0.104, 0.3159, 0.7352], ["O", 0.4651, 0.5118, 0.9708], ["Si", 0.7543, 0.6982, 0.9782], ["Si", 0.1117, 0.0921, 0.944], ["Pr", 0.4377, 0.5926, 0.5156], ["Si", 0.0908, 0.9031, 0.0802], ["O", 0.4837, 0.1893, 0.6845], ["O", 0.9248, 0.7833, 0.3553], ["O", 0.3463, 0.7202, 0.1832], ["O", 0.3375, 0.806, 0.8287], ["O", 0.113, 0.9003, 0.393], ["O", 0.2062, 0.5666, 0.2549], ["O", 0.8856, 0.6511, 0.9751], ["Si", 0.4361, 0.1991, 0.2066], ["Si", 0.0298, 0.3197, 0.844], ["O", 0.8641, 0.1676, 0.6771], ["O", 0.7266, 0.7404, 0.8592], ["Si", 0.7908, 0.2725, 0.2607], ["O", 0.1043, 0.6448, 0.8976], ["Si", 0.5764, 0.0003, 0.2799], ["Si", 0.424, 0.4093, 0.3375], ["O", 0.0993, 0.0092, 0.8392], ["O", 0.201, 0.5314, 0.0524], ["O", 0.5294, 0.4248, 0.6549], ["O", 0.4941, 0.4131, 0.4424]]}, "run_times": ["r²SCAN and HSE06 on the channel's crystal in our DFT code (4 atoms): 11 s on 16 vCPUs (Intel Xeon).", "melt, quench and vibrations of the glass with PET-MAD, 6 runs (115 atoms): 2,128 to 2,393 s each on 4 vCPUs (AMD EPYC).", "r²SCAN relaxation of the glass in our DFT code, 6 runs (115 atoms): 228 to 1,319 s each on 16 vCPUs (Intel Xeon).", "levels of the glass in our DFT code, once with HSE06 and twice with dielectric-dependent PBE0, 6 runs (115 atoms): 410 to 557 s each on 16 vCPUs (Intel Xeon).", "melt and quench of the insulator on the channel with PET-MAD, 10 runs (295 atoms): 1,626 to 1,943 s each on 16 vCPUs (AMD EPYC, Intel Xeon).", "r²SCAN relaxation of the stack in our DFT code, 10 runs (385 atoms): 667 to 1,728 s each on 16 vCPUs (Intel Xeon)."]}